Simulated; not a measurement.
{"material": "amorphous SiO₂/largely crystalline HfO₂ with an oxide layer of 75% Nb and 25% Mg", "family": "dipole layers between amorphous silica and largely crystalline hafnia", "design": {"dopant": "Mg", "codopant": "Nb", "share": 75}, "added_cations_1e14_per_cm2": {"Mg": 1.81, "Nb": 5.44}, "method": "Learned potentials made this structure. NEP89 quenched the two films, and PET-MAD relaxed them, and then, with every mass set to 25 u, melted the middle of the stack at 5000 K, held it at 3200 K for 4.5 ps, cooled it to 1400 K in 9 ps and then to 100 K, and relaxed it. r²SCAN at 500 eV (PAW, Γ point, dipole correction) then relaxed it for up to 12 steps, towards 0.12 eV/Å. Atoms tagged 0 stayed where the potentials put them, and those tagged 2 moved as one body. The undoped stacks' and crystalline oxides' values were calculated beforehand in the DFT code, with the same PAW files. A threshold shift is the vacuum step of a blank, which is the same stack with a layer of HfO₂, less this stack's.", "check_against_measurements": "This method missed its check: for six elements, differences between mean shifts were 0.32 V off, where 0.25 was allowed and predicting no change gives 0.44. That supports a large change's direction, and not its size. The other quantities are unchecked. No measured shift was compared for Nb.", "limits": "There is no silicon channel, gate metal or fixed charge, and the layer was put at the interface by hand. The potentials have no explicit long-range electrostatics. PET-MAD's energies favour large dipoles more than r²SCAN's do, so it probably exaggerates differences between layers. The slab's free faces can set its gap. The melt's height is fixed by an assumed volume for each oxide, which the added thickness mostly repeats.", "note": "This is one small glass. Its step scatters from glass to glass by 0.6 to 1.2 V, depending on the layer, so only the mean of many is a prediction. A state's shares are as the DFT code divides it among the atoms, and another division would give other shares.", "zero_of_the_shifts": "The blank only adds HfO₂ to HfO₂, which should shift nothing, yet its vacuum step lies 0.26 ± 0.05 V from that of the stack with no layer, for an unknown cause. So the zero of these shifts is unsure by about that much, and those from the blank were mostly more negative than the measured ones. This layer's mean shift is negative from the blank and positive from the stack with no layer, so the calculation doesn't show which way it moves a threshold.", "threshold_shift_of_all_cells_V": {"mean": -0.23, "standard_error": 0.07, "cells": 128, "mean_from_the_stack_with_no_layer": 0.035}, "r2SCAN": {"vacuum_step_hafnia_less_silica_eV": -0.751, "slab_gap_eV": 2.472, "highest_filled_state_shares": {"Si": 0.03, "O": 0.95, "Hf": 0.01, "Nb": 0.0, "Mg": 0.01}, "lowest_empty_state_shares": {"Si": 0.02, "O": 0.34, "Hf": 0.0, "Nb": 0.64, "Mg": 0.0}, "threshold_shift_V": -0.865, "largest_force_left_eV_per_angstrom": 0.061, "dopants": {"Mg": {"effective_coordination_number": 4.41, "oxygen_bond_angstrom": 2.029, "share_of_its_oxygens_on_Si": 0.44, "share_of_its_oxygens_on_Hf": 0.44}, "Nb": {"effective_coordination_number": 4.49, "oxygen_bond_angstrom": 1.908, "share_of_its_oxygens_on_Si": 0.36, "share_of_its_oxygens_on_Hf": 0.57}}, "Si_O_Si_bridges": 40, "oxygens_on_one_Si": 16, "O_O_bonds": 0}, "structure_from_the_learned_potentials": {"cell_angstrom": [10.5, 10.5, 29.0], "elements": "Si O Si O O O O O O Si O O O O Si Si O Si O Si O O O O Si O Si Si O O Si O O Si Si Si O O O Si O Si O O O Si Si Si Si O O O O O O O O O O O Si Si O O Si O O Si O O O O Hf O O O O O O O O O O O Hf Hf Hf O Hf O O O O O Hf Hf O O Hf O Hf O O O Hf O O O O Hf Hf O O Hf O O O O Hf Hf O O Hf Hf O O Hf O O Hf O O O Hf Hf O O O Hf O Hf O Hf O O O O O Nb Nb O O O O O O O O O O O Nb Nb Nb Nb Mg O O Mg", "tags": "1110101011001010111000011000011000001001101011011110011011100010000111001111212221121112122211122121222212112221222121112112111221111221122122221111111111111111111111111", "positions_angstrom": [[2.413, 8.952, 11.49], [2.945, 9.276, 9.957], [7.643, 3.918, 15.064], [9.895, 1.526, 6.012], [2.097, 4.105, 11.794], [2.95, 8.216, 5.29], [1.972, 2.024, 10.351], [3.954, 6.67, 8.715], [7.376, 2.338, 15.179], [5.202, 9.238, 13.076], [7.539, 0.433, 5.244], [5.524, 9.154, 5.215], [1.682, 7.485, 11.436], [8.316, 4.594, 7.656], [6.321, 0.234, 10.557], [4.426, 3.384, 8.538], [3.685, 8.979, 12.511], [7.176, 4.828, 8.732], [0.901, 1.685, 13.417], [0.412, 2.685, 6.555], [1.203, 8.597, 7.201], [1.874, 0.763, 8.18], [1.94, 2.366, 6.139], [6.73, 6.355, 9.018], [5.286, 6.736, 9.678], [10.326, 4.081, 5.99], [7.068, 9.426, 5.685], [8.041, 10.284, 8.285], [0.317, 2.795, 8.184], [5.126, 5.955, 11.081], [0.387, 0.173, 13.193], [9.375, 7.399, 7.236], [2.1, 6.208, 6.784], [9.219, 7.242, 5.618], [4.06, 9.236, 5.945], [2.875, 1.327, 6.99], [6.989, 1.695, 10.97], [3.12, 4.274, 8.21], [8.546, 5.795, 5.293], [8.707, 4.963, 11.31], [5.107, 0.239, 9.478], [1.636, 7.568, 6.012], [6.048, 9.983, 11.918], [5.764, 4.244, 8.185], [7.926, 4.229, 10.059], [3.025, 2.957, 11.206], [8.265, 1.59, 6.121], [4.341, 9.313, 9.102], [0.656, 6.822, 10.368], [4.298, 3.18, 10.148], [7.683, 10.133, 9.838], [0.289, 7.352, 5.085], [3.415, 0.221, 5.946], [10.009, 5.88, 11.034], [5.382, 8.327, 9.869], [9.588, 9.929, 7.949], [7.599, 10.066, 16.438], [3.706, 2.061, 12.396], [2.18, 7.345, 14.909], [7.849, 1.303, 7.699], [10.303, 8.498, 7.999], [2.657, 5.803, 8.259], [1.45, 5.929, 9.3], [7.112, 9.356, 7.317], [8.732, 4.411, 6.112], [4.313, 8.902, 7.496], [8.168, 8.371, 5.084], [0.978, 1.696, 9.177], [9.33, 0.567, 12.492], [10.448, 8.04, 9.543], [4.19, 2.051, 7.635], [7.878, 3.098, 5.619], [2.781, 5.446, 15.157], [2.7, 0.657, 18.219], [7.756, 3.164, 20.044], [0.644, 5.916, 20.242], [0.698, 4.292, 23.915], [2.766, 3.598, 18.718], [4.2, 4.292, 23.915], [0.699, 9.541, 23.916], [9.451, 1.882, 21.906], [3.889, 8.7, 19.674], [5.726, 3.638, 18.702], [7.699, 9.54, 23.915], [9.516, 2.07, 19.735], [4.243, 5.041, 18.387], [6.119, 0.917, 15.751], [4.201, 9.54, 23.915], [2.307, 7.426, 19.869], [5.95, 9.858, 22.096], [5.948, 1.885, 21.906], [9.451, 9.857, 22.095], [0.826, 9.139, 16.854], [9.083, 8.594, 17.974], [0.881, 4.663, 18.658], [2.449, 8.39, 23.486], [4.196, 7.1, 23.853], [6.067, 6.16, 18.326], [9.45, 3.141, 23.488], [0.892, 5.132, 16.463], [4.2, 5.725, 22.385], [7.702, 4.291, 23.916], [7.702, 7.099, 23.856], [4.201, 1.851, 23.862], [9.489, 7.451, 19.706], [2.449, 4.61, 22.097], [2.406, 6.189, 18.332], [9.098, 0.851, 18.227], [9.45, 4.605, 22.093], [5.95, 3.14, 23.489], [9.45, 8.39, 23.487], [6.007, 9.052, 18.488], [0.7, 7.099, 23.86], [4.201, 0.478, 22.39], [2.444, 7.136, 21.902], [4.244, 6.089, 20.25], [0.7, 1.85, 23.861], [0.68, 8.46, 19.804], [6.018, 7.474, 19.8], [2.999, 1.955, 14.221], [2.452, 1.888, 21.908], [5.425, 10.131, 14.379], [7.646, 4.674, 18.674], [2.45, 3.142, 23.49], [0.667, 0.75, 20.284], [4.481, 1.991, 15.5], [2.284, 1.845, 19.798], [5.951, 4.608, 22.098], [5.951, 7.133, 21.904], [6.077, 1.963, 19.78], [7.741, 5.98, 20.244], [9.547, 3.635, 18.309], [4.139, 5.165, 16.449], [7.701, 0.475, 22.388], [0.699, 5.727, 22.386], [0.736, 3.188, 20.031], [4.264, 0.977, 20.213], [7.7, 1.849, 23.858], [0.701, 0.478, 22.389], [4.103, 5.583, 13.622], [7.702, 5.724, 22.386], [9.453, 7.133, 21.904], [5.95, 8.39, 23.486], [2.451, 9.862, 22.098], [1.269, 9.985, 11.988], [7.642, 5.745, 12.16], [3.735, 9.142, 16.803], [10.065, 1.248, 9.939], [9.593, 5.598, 16.176], [5.764, 5.932, 12.924], [2.047, 3.706, 14.555], [9.409, 7.18, 15.438], [2.544, 0.08, 14.664], [5.868, 7.754, 13.326], [9.363, 3.516, 11.946], [0.074, 9.691, 14.407], [7.801, 8.528, 20.058], [5.719, 0.933, 17.918], [9.421, 6.048, 18.133], [7.561, 0.622, 20.174], [6.523, 4.646, 14.168], [7.87, 9.911, 18.382], [4.216, 10.068, 18.346], [2.101, 9.062, 15.652], [8.855, 1.78, 11.236], [9.472, 9.123, 15.985], [7.718, 4.698, 16.537], [9.215, 4.319, 14.652], [0.675, 3.612, 13.082]]}, "structure_after_r2SCAN": {"cell_angstrom": [10.5, 10.5, 29.0], "elements": "Si O Si O O O O O O Si O O O O Si Si O Si O Si O O O O Si O Si Si O O Si O O Si Si Si O O O Si O Si O O O Si Si Si Si O O O O O O O O O O O Si Si O O Si O O Si O O O O Hf O O O O O O O O O O O Hf Hf Hf O Hf O O O O O Hf Hf O O Hf O Hf O O O Hf O O O O Hf Hf O O Hf O O O O Hf Hf O O Hf Hf O O Hf O O Hf O O O Hf Hf O O O Hf O Hf O Hf O O O O O Nb Nb O O O O O O O O O O O Nb Nb Nb Nb Mg O O Mg", "tags": "1110101011001010111000011000011000001001101011011110011011100010000111001111212221121112122211122121222212112221222121112112111221111221122122221111111111111111111111111", "positions_angstrom": [[2.418, 9.0, 11.487], [2.955, 9.313, 9.954], [7.547, 4.035, 15.056], [9.895, 1.526, 6.012], [2.14, 4.193, 11.663], [2.95, 8.216, 5.29], [2.015, 2.039, 10.336], [3.954, 6.67, 8.715], [7.348, 2.442, 15.154], [5.197, 9.314, 13.077], [7.539, 0.433, 5.244], [5.524, 9.154, 5.215], [1.688, 7.532, 11.43], [8.316, 4.594, 7.656], [6.344, 0.255, 10.538], [4.426, 3.384, 8.538], [3.682, 9.038, 12.51], [7.17, 4.853, 8.726], [0.901, 1.805, 13.308], [0.412, 2.685, 6.555], [1.203, 8.597, 7.201], [1.874, 0.763, 8.18], [1.94, 2.366, 6.139], [6.72, 6.385, 8.965], [5.29, 6.751, 9.663], [10.326, 4.081, 5.99], [7.068, 9.426, 5.685], [8.041, 10.284, 8.285], [0.317, 2.795, 8.184], [5.14, 5.961, 11.057], [0.415, 0.277, 13.164], [9.375, 7.399, 7.236], [2.1, 6.208, 6.784], [9.219, 7.242, 5.618], [4.06, 9.236, 5.945], [2.875, 1.327, 6.99], [7.032, 1.721, 10.918], [3.12, 4.274, 8.21], [8.546, 5.795, 5.293], [8.69, 5.029, 11.328], [5.136, 0.254, 9.45], [1.636, 7.568, 6.012], [6.043, 10.047, 11.909], [5.764, 4.244, 8.185], [7.923, 4.297, 10.065], [3.062, 2.998, 11.175], [8.265, 1.59, 6.121], [4.35, 9.332, 9.102], [0.665, 6.849, 10.373], [4.347, 3.171, 10.136], [7.687, 10.11, 9.832], [0.289, 7.352, 5.085], [3.415, 0.221, 5.946], [10.022, 5.913, 11.056], [5.378, 8.34, 9.87], [9.588, 9.929, 7.949], [7.534, 10.195, 16.409], [3.729, 2.161, 12.403], [2.091, 7.53, 14.895], [7.849, 1.303, 7.699], [10.303, 8.498, 7.999], [2.657, 5.803, 8.259], [1.445, 5.961, 9.289], [7.112, 9.356, 7.317], [8.732, 4.411, 6.112], [4.313, 8.902, 7.496], [8.168, 8.371, 5.084], [0.996, 1.711, 9.183], [9.324, 0.601, 12.504], [10.445, 8.056, 9.544], [4.19, 2.051, 7.635], [7.878, 3.098, 5.619], [2.674, 5.629, 15.128], [2.61, 0.886, 18.152], [7.655, 3.348, 19.977], [0.531, 6.111, 20.184], [0.588, 4.501, 23.866], [2.668, 3.795, 18.684], [4.089, 4.501, 23.866], [0.589, 9.75, 23.867], [9.341, 2.092, 21.857], [3.762, 8.904, 19.614], [5.598, 3.837, 18.696], [7.589, 9.749, 23.866], [9.416, 2.267, 19.676], [4.134, 5.236, 18.34], [6.08, 1.034, 15.725], [4.09, 9.749, 23.866], [2.194, 7.623, 19.821], [5.84, 10.067, 22.047], [5.838, 2.094, 21.857], [9.34, 10.066, 22.046], [0.782, 9.335, 16.865], [9.015, 8.789, 17.96], [0.787, 4.848, 18.61], [2.338, 8.599, 23.437], [4.086, 7.309, 23.804], [5.956, 6.359, 18.274], [9.34, 3.35, 23.439], [0.79, 5.292, 16.409], [4.09, 5.934, 22.336], [7.591, 4.5, 23.867], [7.592, 7.308, 23.807], [4.091, 2.06, 23.814], [9.387, 7.636, 19.671], [2.339, 4.818, 22.048], [2.3, 6.383, 18.278], [8.973, 1.047, 18.173], [9.34, 4.814, 22.044], [5.84, 3.349, 23.44], [9.34, 8.598, 23.438], [5.902, 9.244, 18.457], [0.589, 7.308, 23.811], [4.091, 0.687, 22.341], [2.334, 7.345, 21.853], [4.135, 6.294, 20.195], [0.59, 2.059, 23.812], [0.57, 8.652, 19.792], [5.91, 7.662, 19.751], [2.995, 2.119, 14.22], [2.341, 2.097, 21.858], [5.393, 10.231, 14.363], [7.53, 4.867, 18.636], [2.339, 3.351, 23.441], [0.566, 0.956, 20.223], [4.469, 2.156, 15.484], [2.182, 2.045, 19.75], [5.841, 4.817, 22.048], [5.84, 7.342, 21.855], [5.971, 2.151, 19.729], [7.622, 6.183, 20.196], [9.456, 3.828, 18.249], [4.032, 5.33, 16.399], [7.591, 0.684, 22.339], [0.589, 5.936, 22.337], [0.634, 3.391, 19.988], [4.161, 1.164, 20.163], [7.589, 2.058, 23.809], [0.591, 0.687, 22.34], [4.017, 5.779, 13.585], [7.592, 5.934, 22.337], [9.343, 7.342, 21.855], [5.839, 8.599, 23.437], [2.34, 10.07, 22.049], [1.271, 10.039, 11.974], [7.63, 5.802, 12.184], [3.654, 9.377, 16.742], [10.092, 1.277, 9.969], [9.481, 5.759, 16.146], [5.702, 6.015, 12.919], [2.01, 3.878, 14.469], [9.329, 7.349, 15.416], [2.538, 0.248, 14.602], [5.878, 7.838, 13.317], [9.366, 3.574, 11.946], [0.114, 9.836, 14.423], [7.701, 8.731, 20.021], [5.657, 1.115, 17.866], [9.279, 6.235, 18.079], [7.451, 0.813, 20.136], [6.39, 4.687, 14.138], [7.768, 10.087, 18.376], [4.106, 10.276, 18.298], [1.995, 9.255, 15.601], [8.88, 1.832, 11.256], [9.419, 9.284, 16.006], [7.582, 4.835, 16.508], [9.082, 4.498, 14.633], [0.735, 3.726, 12.947]]}, "run_times": ["melt and quench of 2 cells with the learned potential PET-MAD, 64 runs (169 atoms): 3,470 to 7,090 s each on 4 vCPUs (AMD EPYC, Intel Xeon).", "r²SCAN relaxation, 128 runs (169 atoms): 114 to 1,054 s each on 16 vCPUs (AMD EPYC, Intel Xeon).", "HSE06 single point, 4 runs (169 atoms): 475 to 845 s each on 16 vCPUs (AMD EPYC, Intel Xeon)."]}